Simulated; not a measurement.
{"formula": "La2ZrIr4Ge3", "space_group": "P-4m2", "property": "plasma frequency and Fermi velocity", "method": {"name": "r²SCAN", "program": "The DFT code and BoltzTraP2 26.3.1", "known_error": "In our tests on 28 metals, its plasma frequencies missed the measured ones by 13% in the median and were mostly too high, most of all in the magnets Fe and FeSn, at 1.7 and 2.6 times the measured."}, "notes": ["BoltzTraP2 interpolated the bands from 115 irreducible k-points. The sums over the Fermi surface are at 300 K, without spin–orbit coupling. The plasma frequency is Drude's, unscreened. All electrons are taken to have one mean free path λ, which isn't calculated. Correlations that make electrons heavier are left out."], "structure": {"cell": {"a": 4.213, "c": 10.947}, "sites": [["La", "2g", 0, 0.5, 0.2632], ["Zr", "1a", 0, 0, 0], ["Ir", "1c", 0.5, 0.5, 0.5], ["Ir", "1d", 0, 0, 0.5], ["Ir", "2g", 0, 0.5, 0.8518], ["Ge", "1b", 0.5, 0.5, 0], ["Ge", "2g", 0, 0.5, 0.6229]], "relaxed_in": "r²SCAN", "starting_structure": "a calculated one from the Alexandria database"}, "values": {"plasma_frequency_eV": 3.02, "rms_fermi_velocity_1e5_m_per_s": 4.11, "resistivity_times_mean_free_path_1e-16_ohm_m2": 23.1, "lowest_plasma_frequency_eV": 2.29, "highest_plasma_frequency_eV": 3.32, "resistivity_times_mean_free_path_along_best_axis_1e-16_ohm_m2": 19.0, "resistivity_times_mean_free_path_along_worst_axis_1e-16_ohm_m2": 40.7}, "ground_state": {"method": "r²SCAN", "program": "dft", "energy_above_hull_meV_per_atom": 6, "magnetic_order": "none"}, "notes_on_the_results": {"notes": ["The plasma frequency is 3.32 eV in the ab plane and 2.29 along c, with a root mean square of 3.02. On their own k-mesh, these sums have 0.40 states per eV and atom at the Fermi level.", "The resistivity times λ is 19.0 × 10⁻¹⁶ Ω m² in the ab plane and 40.7 along c, with a harmonic mean of 23.1."]}, "run_times": {"this_property": ["r²SCAN single point with band energies (10 atoms, 256 k-points, bands at 50 k-points): 31 s on 4 vCPUs (AMD EPYC).", "r²SCAN single point with band energies, 2 runs (10 atoms, 256 k-points): 18 s (bands at 115 k-points) and 37 s (bands at 320 k-points) on 16 vCPUs (AMD EPYC).", "BoltzTraP2, band interpolation and Boltzmann transport, 2 runs (10 atoms, 5 bands): 3 s (50 irreducible k-points) and 4 s (115 irreducible k-points) on 4 vCPUs (AMD EPYC).", "Together these used 17 vCPU-minutes."]}}